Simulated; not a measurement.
{"formula": "C17H11CoN3O4", "space_group": "Pc", "property": "effective masses", "method": {"name": "r²SCAN+rVV10 without spin–orbit coupling or phonons, as the bare bands' conductivity masses, averaged over each edge's carriers at 300 K", "program": "The DFT code and BoltzTraP2 26.3.1"}, "notes": ["A carrier's mass is the harmonic mean over directions.", "The distance to the next band is the least at one k-point, among the states within 0.1 eV of the edge.", "A density-of-states mass is that of one band with both spins which would hold as many carriers.", "The moments are held in their order, which a real crystal may have lost at 300 K. Another order, even of nearly the same energy, can halve or double a heavy mass.", "Values are capped at 50 mₑ. A heavier mass is only rough, and the interpolation's noise can make it far too light.", "Coordinates of k are in the reciprocal axes of the conventional cell.", "The remaining notes are on the crystal's structure and ground state.", "Without a U, the gap in r²SCAN+rVV10 of a compound with moments on an open d shell can be several times too narrow.", "r²SCAN+rVV10 can choose the wrong magnetic order, or give one to a crystal that really has none."], "caution": "Some of these results are doubtful; see the notes after them.", "structure": {"cell": {"a": 7.526, "b": 9.268, "c": 12.096, "beta": 122.24}, "sites": [["Co", "2a", 0.0005, 0.2481, 0.0012], ["C", "2a", 0.0241, 0.298, 0.4646], ["C", "2a", 0.1416, 0.0843, 0.2544], ["C", "2a", 0.1525, 0.2457, 0.5907], ["C", "2a", 0.1774, 0.4849, 0.6693], ["C", "2a", 0.1762, 0.0945, 0.9166], ["C", "2a", 0.2308, 0.3405, 0.6955], ["C", "2a", 0.2717, 0.006, 0.8585], ["C", "2a", 0.4134, 0.1521, 0.2307], ["C", "2a", 0.4827, 0.0184, 0.8978], ["C", "2a", 0.5532, 0.0632, 0.3322], ["C", "2a", 0.6069, 0.3438, 0.5846], ["C", "2a", 0.625, 0.4927, 0.5825], ["C", "2a", 0.637, 0.1073, 0.0136], ["C", "2a", 0.7109, 0.2733, 0.7045], ["C", "2a", 0.746, 0.4336, 0.1997], ["C", "2a", 0.8453, 0.4885, 0.816], ["C", "2a", 0.9781, 0.4449, 0.4458], ["O", "2a", 0.0284, 0.042, 0.9245], ["O", "2a", 0.2393, 0.2222, 0.9528], ["O", "2a", 0.6602, 0.0773, 0.1203], ["O", "2a", 0.735, 0.2044, 0.9924], ["N", "2a", 0.0555, 0.4634, 0.048], ["N", "2a", 0.2089, 0.1608, 0.1894], ["N", "2a", 0.8269, 0.344, 0.8171], ["H", "2a", -0.024, 0.0917, 0.2197], ["H", "2a", 0.1898, 0.1317, 0.6052], ["H", "2a", 0.2329, 0.4361, 0.2472], ["H", "2a", 0.3293, 0.3038, 0.7955], ["H", "2a", 0.4632, 0.2146, 0.1766], ["H", "2a", 0.5145, 0.2816, 0.4957], ["H", "2a", 0.5482, 0.4469, -0.0082], ["H", "2a", 0.7145, 0.0556, 0.3581], ["H", "2a", 0.7023, 0.1569, 0.7106], ["H", "2a", 0.7623, 0.3176, 0.1985], ["H", "2a", 0.9624, 0.2242, 0.3829]], "relaxed_in": "r²SCAN+rVV10", "starting_structure": "a measured one from the Crystallography Open Database"}, "values": {"electron_mass_mₑ": 28, "electron_masses_by_direction_mₑ": {"at 21° from [101]": 14, "at 9° from [10−1]": 36, "along b": "over 50"}, "electron_mass_within_layers_mₑ": 20, "electron_density_of_states_mass_mₑ": 8.7, "effective_density_of_conduction_states_at_300_K_per_cm3": 6.4e+20, "conduction_bottom_at": "zone-boundary point k = (0.5, 0, 0)", "distance_to_the_next_conduction_band_of_its_spin_eV": 0.0, "distance_to_the_conduction_bottom_of_the_other_spin_eV": 0.06, "hole_mass_mₑ": "over 50", "hole_masses_by_direction_mₑ": {"at 19° from the normal to the bc plane": 35, "along b": "over 50", "at 19° from c": "over 50"}, "hole_mass_within_layers_mₑ": "over 50", "hole_density_of_states_mass_mₑ": 13, "effective_density_of_valence_states_at_300_K_per_cm3": 1.2e+21, "valence_top_at": "zone-boundary point k = (0.5, 0, 0)", "distance_to_the_next_valence_band_of_its_spin_eV": 0.0, "distance_to_the_valence_top_of_the_other_spin_eV": 0.12}, "ground_state": {"method": "r²SCAN+rVV10", "program": "dft", "energy_above_hull_meV_per_atom": 212, "magnetic_order": "ferromagnetic", "kind_of_order_is_decided_in_this_method": false}, "notes_on_the_results": {"notes": ["Electrons, whose edge lies at the zone-boundary point k = (0.5, 0, 0): 14.1 mₑ at 21° from [101], 35.9 at 9° from [10−1] and 140 along b, with a harmonic mean of 28.3. Within the layers the mass runs from 14.1 mₑ at 21° from [101] to 35.9 at 9° from [10−1], with a harmonic mean of 20.2. Their density-of-states mass, that of one band with both spins which would hold as many carriers as all their valleys do, is 8.68 mₑ. At the edge's own wavevector, the next band of its spin lies 0.10 eV higher. Among the states within 0.1 eV of the edge, that vertical distance falls to zero. The other spin's edge lies about 0.06 eV higher.", "Holes, whose edge lies at the zone-boundary point k = (0.5, 0, 0): 34.8 mₑ at 19° from the normal to the bc plane, 150 along b and 220 at 19° from c, with a harmonic mean of 75. Within the layers the mass runs from 34.8 mₑ at 19° from the normal to the bc plane to 220 at 19° from c, with a harmonic mean of 60, or 41.0 with the heavier counted as 50. Their density-of-states mass, that of one band with both spins which would hold as many carriers as all their valleys do, is 13.1 mₑ. At the edge's own wavevector, the next band of its spin lies 0.06 eV lower. Among the states within 0.1 eV of the edge, that vertical distance falls to zero. The other spin's edge lies about 0.12 eV lower.", "HSE06 puts the valence top at zone-boundary point k = (0.5, 0.5, 0), so the holes' masses may differ from these.", "The gap of these bands, 1.69 eV, is well under HSE06's, 3.30, but HSE06 can overstate the gaps of such compounds, so either may be the nearer.", "A check of the slopes at some points suggests that the interpolation makes the electrons about 8% too heavy.", "The remaining notes are on the crystal's structure and ground state.", "The magnetic order is undecided, since the lowest states are too close to rank with confidence. The spins lie 7.5 Å or more apart and hardly couple, so they would be paramagnetic at all but the lowest temperatures."], "on_the_method": {"known_error": "We have no test on magnets or on bands as narrow as its electrons' and holes', whose masses depend strongly on the functional, and whose real carriers often hop as small polarons."}}, "run_times": {"this_property": ["r²SCAN+rVV10 single point with band energies, 6 runs (72 atoms, 64 k-points, spin-polarised): from 88 s (bands at 1 k-point) to 12 min (bands at 320 k-points) on 16 vCPUs (AMD EPYC), summing to 35 min.", "BoltzTraP2, band interpolation and Boltzmann transport (72 atoms, 12 bands, 150 irreducible k-points): 4 s on 4 vCPUs (AMD EPYC).", "Together these used 9.2 vCPU-hours."]}}